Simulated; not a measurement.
{"formula": "ZrB12", "space_group": "Fm-3m", "property": "relaxed structure and ground state", "method": {"name": "PBE+D3", "program": "dft", "in_general": "The crystal is relaxed with density functional theory in a plane-wave PAW code, using PBE+D3, with spin. That is PBE, a GGA functional, with the D3(BJ) correction for dispersion forces. DFT starts from a learned potential's guess (PET-MAD or PET-OMat) where that lies near the starting structure, and from the starting structure too where the guess goes far. A few collinear magnetic orders are tried wherever a moment survives, and the relaxation keeps the starting symmetry unless such an order lowers it. All this is at 0 K, for perfectly ordered crystals, without zero-point energy, spin–orbit coupling or a Hubbard U."}, "structure": {"cell": {"a": 7.344}, "sites": [["Zr", "4a", 0, 0, 0], ["B", "48i", 0.5, 0.1696, 0.1696]], "relaxed_in": "PBE+D3", "starting_structure": "a measured one from the Crystallography Open Database", "before_relaxation": {"space_group": "Fm-3m", "cell": {"a": 7.408}, "sites": [["Zr", "4a", 0, 0, 0], ["B", "48i", 0.5, 0.1698, 0.1698]]}}, "values": {"volume_Å3_per_atom": 7.62, "density_g_per_cm3": 3.7, "formation_energy_eV_per_atom": -0.244, "band_gap_eV": 0.0, "magnetic_order": "none"}, "measured": ["Measured at 293 K: a = 7.408 Å (Zeitschrift für Kristallographie - New Crystal Structures 217, 301, 2002; COD 8100741). The relaxed volume is 2.6% smaller. In the measured cell, the relaxed fractional coordinates put every atom within 0.01 Å of its measured place."], "notes_on_the_results": {"notes": ["Relaxed ZrB₁₂: space group Fm-3m, 13 atoms in the primitive cell, 7.62 Å³ per atom, 3.70 g/cm³", "Neighbours: Zr has 24 B at 2.73 Å. B has 5 B (1 at 1.67 and 4 at 1.76 Å) and 2 Zr at 2.73 Å.", "Formation energy: −0.244 eV per atom, from hcp Zr (space group P6_3/mmc) and α-rhombohedral B (space group R-3m).", "Magnetism: no moments survive from a start with parallel spins.", "Band gap (PBE+D3): none, so it is a metal. The density of states at the Fermi level, averaged over about 0.1 eV, is 0.10 per eV per atom."]}, "run_times": {"this_calculation": ["PBE+D3 single point, 4 runs (13 atoms): from 3 s (7×7×7 k-mesh, light settings) to 5 s (5×5×5 k-mesh, spin-polarised) on 4 vCPUs (AMD EPYC), summing to 16 s.", "PBE+D3 relaxation (13 atoms, 7×7×7 k-mesh, 6 steps): 5 s on 4 vCPUs (AMD EPYC).", "PBE+D3 single point with band energies (13 atoms, 432 k-points, bands at 96 k-points): 7 s on 4 vCPUs (AMD EPYC).", "s-dftd3, D3 dispersion energies at several volumes (13 atoms): 1 s on 4 vCPUs (AMD EPYC).", "Together these used 1.9 vCPU-minutes."]}}